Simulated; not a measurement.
{"formula": "Tl2PbHfS4", "space_group": "C2/c", "property": "effective masses", "method": {"name": "r²SCAN+rVV10 without spin–orbit coupling or phonons, as the bare bands' conductivity masses, averaged over each edge's carriers at 300 K", "program": "The DFT code and BoltzTraP2 26.3.1", "known_error": "Without spin–orbit coupling, masses in compounds of Tl, Pb, Bi, Po or At can be far off, and in our tests on two lead chalcogenides were about four times the measured ones or more."}, "notes": ["A carrier's mass is the harmonic mean over directions.", "The distance to the next band is the least at one k-point, among the states within 0.1 eV of the edge.", "Spin–orbit coupling on its heavy atoms can change the masses markedly.", "Coordinates of k are in the reciprocal axes of the conventional cell.", "The remaining notes are on the crystal's structure and ground state.", "Without spin–orbit coupling, the gap in r²SCAN+rVV10 of a compound of Pb, Bi or Po can be far wider than the real one, as it is in PbTe and Bi₂Te₃.", "With spin–orbit coupling a gap in r²SCAN+rVV10 is usually too narrow, so it needn't be nearer the real one than the gap without."], "values": {"electron_mass_mₑ": 0.32, "electron_masses_by_direction_mₑ": {"at 23° from [10−1]": 0.24, "along b": 0.34, "at 22° from [101]": 0.43}, "electron_density_of_states_mass_mₑ": 0.32, "effective_density_of_conduction_states_at_300_K_per_cm3": 4.6e+18, "conduction_bottom_at": "Γ", "distance_to_the_next_conduction_band_eV": 0.88, "hole_mass_mₑ": 0.4, "hole_masses_by_direction_mₑ": {"at 5° from the normal to the bc plane": 0.25, "along b": 0.51, "at 5° from c": 0.64}, "hole_density_of_states_mass_mₑ": 0.42, "effective_density_of_valence_states_at_300_K_per_cm3": 6.9e+18, "valence_top_at": "zone-boundary point k = (1, 0, 0)", "distance_to_the_next_valence_band_eV": 0.7}, "structure": {"cell": {"a": 15.463, "b": 8.229, "c": 6.722, "beta": 109.24}, "sites": [["Tl", "8f", 0.2491, 0.1257, 0.2307], ["Pb", "4e", 0, 0.8769, 0.25], ["Hf", "4e", 0, 0.3791, 0.25], ["S", "8f", 0.0958, 0.3976, 0.0029], ["S", "8f", 0.1068, 0.1639, 0.4635]], "relaxed_in": "r²SCAN+rVV10", "starting_structure": "a measured one from the Crystallography Open Database"}, "ground_state": {"method": "r²SCAN+rVV10", "program": "dft", "energy_above_hull_meV_per_atom": 0, "magnetic_order": "none"}, "run_times": {"this_property": ["r²SCAN+rVV10 single point with band energies, 6 runs (16 atoms, 24 k-points): from 11 s (bands at 42 k-points) to 31 s (bands at 237 k-points) on 16 vCPUs (AMD EPYC), summing to 2.2 min.", "BoltzTraP2, band interpolation and Boltzmann transport (16 atoms, 3 bands, 697 irreducible k-points): 20 s on 4 vCPUs (Intel Xeon).", "Together these used 37 vCPU-minutes."]}}